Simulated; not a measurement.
{"formula": "Sc2Pt4AlGe", "space_group": "Amm2", "property": "optical response and colour of a metal", "method": {"name": "r²SCAN", "program": "dft", "known_error": "In our tests on 21 metals, its reflectance near 633 nm missed the measured one by 4 percentage points in the median, but by 19 to 28 in copper, TiN and AuAl₂, and in an earlier test by 38 in VN."}, "notes": ["The spectrum is that of independent particles, without local fields or spin–orbit coupling. The free electrons' damping isn't calculated, but taken as 0.1 eV. The transitions between bands are smeared by 0.1 eV, and their lifetimes, which would smooth peaks and dips, are left out.", "A reflectance is a flat surface's at normal incidence, and the colour is that of its mirror reflection in daylight. They and ε are means over polarisations. The film is free-standing and has that mean ε, and the sunlight is AM1.5G. The sphere is far smaller than the wavelength, and a value for a range is a mean over photon energy.", "The lowest plasmon is taken as the first energy at which ε₁ rises through zero with an ε₂ under 2, or under 5 if that zero is sharp. The strongest peak of energy loss can lie far higher. Over 8 eV ε₁ often grazes zero, so the plasmon can be many eV wide, and another zero could have counted. Its energy hasn't been tested against measurement."], "structure": {"cell": {"a": 7.167, "b": 3.541, "c": 10.404}, "sites": [["Sc", "2a", 0, 0, 0], ["Sc", "2b", 0.5, 0, 0.0759], ["Pt", "4c", 0.2007, 0, 0.671], ["Pt", "4c", 0.2962, 0, 0.409], ["Al", "2a", 0, 0, 0.2769], ["Ge", "2b", 0.5, 0, 0.7983]], "relaxed_in": "r²SCAN", "starting_structure": "a calculated one from the Open Quantum Materials Database"}, "values": {"unscreened_plasma_energy_of_free_electrons_eV": 3.51, "least_unscreened_plasma_energy_over_polarisations_eV": 2.35, "polarisation_of_plasmon_and_onset": "along b", "lowest_plasmon_eV": 12.94, "interband_onset_eV": null, "reflectance_percent": {"450 nm": 47, "550 nm": 50, "633 nm": 50, "650 nm": 50}, "permittivity_at_633_nm": {"ε1": 8.3, "ε2": 21}, "interband_ε2": {"0.5 eV": 27, "0.75 eV": 18, "1 eV": 14, "1.25 eV": 17, "1.5 eV": 21, "2 eV": 21, "3 eV": 14, "5 eV": 10}, "colour_CIELAB": {"L*": 76, "a*": -2, "b*": 3, "C*": 3}, "sunlight_absorbed_by_an_opaque_piece_percent": 49, "daylight_through_a_10_nm_film_percent": 22, "width_of_hyperbolic_range_eV": 0.0, "absorption_of_a_small_sphere_in_water_um2_per_um3": {"400 to 700 nm": 12, "700 to 1350 nm": 5.0}, "mean_interband_ε2_from_800_to_2500_nm": 18}, "ground_state": {"method": "r²SCAN", "program": "dft", "energy_above_hull_meV_per_atom": 43, "magnetic_order": "none"}, "notes_on_the_results": {"notes": ["The free electrons' plasma energy is 3.51 eV (2.3 along a, 4.8 along b and 2.8 along c). The plasmon is given for light polarised along b, where the crystal conducts best. That polarisation's ε₁ first rises through zero at 1.20 eV, but with an ε₂ of 14 that is too damped to count as a plasmon. The lowest zero that is sharp, or has little loss, is the plasmon at 12.94 eV.", "Up to 8 eV, the mean ε₂ of the transitions between bands has a local peak of 22 at 1.6 eV. For light polarised along b, the ε₂ of the transitions between bands is already over 1 at 0.3 eV, the lowest energy that is looked at, so no onset is given. A clear window, in which it stays under 1 just above the plasmon, is looked for only where the plasmon lies under 5 eV.", "At 633 nm, by axis, ε is 11 + 17i along a, 3.9 + 17i along b and 9.5 + 30i along c. Depending on the polarisation, it reflects 46% along a, 47% along b and 56% along c, a contrast of 10 points.", "The absorption of a small sphere of it in water has no strong, clear peak between 0.5 and 5 eV, but rises to 50 μm² per μm³ by 5 eV. The sphere's plasmon needs ε₁ near −3.5 and a small ε₂.", "From 3.92 eV to 5.32 eV, ε₁ is negative for one polarisation and positive for another, and that is the widest of several such stretches. But to count as hyperbolic it has to be larger in size than ε₂ in both, and no such range is 0.05 eV wide. Within that stretch it comes nearest at 4.60 eV, where ε is −0.27 + 16i along a, 2.0 + 10i along b and −1.8 + 8.7i along c."]}, "run_times": {"this_property": ["r²SCAN single point with independent-particle optics (8 atoms, 432 k-points, 216-point k-mesh for the optics, 127 bands, k·p interpolation between the k-points): 1.7 min on 4 vCPUs (AMD EPYC)."]}}